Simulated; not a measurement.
{"formula": "Bi3InO7", "space_group": "C222_1", "property": "shifts of the vibrations at Γ with pressure", "method": {"name": "harmonic modes at Γ, from force constants by perturbation theory in r²SCAN, in cells with 1% less and more volume, with the shape and atoms relaxed", "program": "The DFT code, with our own scripts for the modes and their slopes", "known_error": "In our tests on 14 insulators without moments, half of 62 measured slopes, all under 10 cm⁻¹ per GPa, were met within 0.4, and nine in ten within 1.1."}, "notes": ["A Grüneisen parameter is −d ln ν/d ln V, and a slope is that times the frequency over the bulk modulus, both at zero pressure and 0 K.", "A line whose frequency is imaginary or zero is given no shift.", "Under 50 cm⁻¹ neither a Grüneisen parameter nor a slope counts as a value, since a small error in the forces can change them much.", "In our tests, two codes' Grüneisen parameters differed by up to 0.15 for lines above 170 cm⁻¹, and mostly by up to 0.4 for those from 90 to 150, and none under 90 was compared. For a line near 90 cm⁻¹ that pressure softens fast, they were −5.9 and −4.4.", "Polar modes are taken at their transverse frequencies.", "A negative frequency is an imaginary one.", "The vibrations are calculated without spin–orbit coupling, which can shift them with such heavy atoms.", "The remaining notes are on the crystal's structure and ground state.", "The gap of an oxide of Zn, Cd, In or tetravalent Sn in r²SCAN is often half the real one."], "caution": "Some of these results are doubtful; see the notes after them.", "values": {"highest_mode_slope_cm-1_per_GPa": null, "highest_mode_gruneisen_parameter": null, "least_gruneisen_parameter_of_modes_from_50_cm-1": null, "modes": [{"frequency_cm-1": -481, "symmetry": "B3", "allowed_in": "Raman and infrared", "gruneisen_parameter": null, "slope_cm-1_per_GPa": null, "kinetic_energy_and_motion": "O 100%; stretches Bi–O"}, {"frequency_cm-1": -281, "symmetry": "B1", "allowed_in": "Raman and infrared", "gruneisen_parameter": null, "slope_cm-1_per_GPa": null, "kinetic_energy_and_motion": "O 99%; stretches Bi–O"}, {"frequency_cm-1": 40, "symmetry": "B1", "allowed_in": "Raman and infrared", "gruneisen_parameter": null, "slope_cm-1_per_GPa": null, "kinetic_energy_and_motion": "Bi 88%"}, {"frequency_cm-1": 50, "symmetry": "B1", "allowed_in": "Raman and infrared", "gruneisen_parameter": null, "slope_cm-1_per_GPa": null, "kinetic_energy_and_motion": "Bi 85%"}, {"frequency_cm-1": 67, "symmetry": "A", "allowed_in": "Raman", "gruneisen_parameter": null, "slope_cm-1_per_GPa": null, "kinetic_energy_and_motion": "Bi 97%"}, {"frequency_cm-1": 70, "symmetry": "B2", "allowed_in": "Raman and infrared", "gruneisen_parameter": null, "slope_cm-1_per_GPa": null, "kinetic_energy_and_motion": "Bi 73%, In 18%"}, {"frequency_cm-1": 71, "symmetry": "B3", "allowed_in": "Raman and infrared", "gruneisen_parameter": null, "slope_cm-1_per_GPa": null, "kinetic_energy_and_motion": "Bi 95%"}, {"frequency_cm-1": 72, "symmetry": "A", "allowed_in": "Raman", "gruneisen_parameter": null, "slope_cm-1_per_GPa": null, "kinetic_energy_and_motion": "Bi 81%"}, {"frequency_cm-1": 88, "symmetry": "B1", "allowed_in": "Raman and infrared", "gruneisen_parameter": null, "slope_cm-1_per_GPa": null, "kinetic_energy_and_motion": "Bi 93%"}, {"frequency_cm-1": 95, "symmetry": "B1", "allowed_in": "Raman and infrared", "gruneisen_parameter": null, "slope_cm-1_per_GPa": null, "kinetic_energy_and_motion": "Bi 60%, In 21%, O 20%"}, {"frequency_cm-1": 99, "symmetry": "B3", "allowed_in": "Raman and infrared", "gruneisen_parameter": null, "slope_cm-1_per_GPa": null, "kinetic_energy_and_motion": "Bi 75%"}, {"frequency_cm-1": 100, "symmetry": "B2", "allowed_in": "Raman and infrared", "gruneisen_parameter": null, "slope_cm-1_per_GPa": null, "kinetic_energy_and_motion": "Bi 77%, O 23%"}, {"frequency_cm-1": 102, "symmetry": "B1", "allowed_in": "Raman and infrared", "gruneisen_parameter": null, "slope_cm-1_per_GPa": null, "kinetic_energy_and_motion": "In 49%, Bi 33%, O 18%"}, {"frequency_cm-1": 108, "symmetry": "A", "allowed_in": "Raman", "gruneisen_parameter": null, "slope_cm-1_per_GPa": null, "kinetic_energy_and_motion": "Bi 90%"}, {"frequency_cm-1": 117, "symmetry": "B2", "allowed_in": "Raman and infrared", "gruneisen_parameter": null, "slope_cm-1_per_GPa": null, "kinetic_energy_and_motion": "Bi 55%, O 41%"}, {"frequency_cm-1": 123, "symmetry": "B3", "allowed_in": "Raman and infrared", "gruneisen_parameter": null, "slope_cm-1_per_GPa": null, "kinetic_energy_and_motion": "Bi 77%, O 20%"}, {"frequency_cm-1": 131, "symmetry": "B1", "allowed_in": "Raman and infrared", "gruneisen_parameter": null, "slope_cm-1_per_GPa": null, "kinetic_energy_and_motion": "O 69%, Bi 28%"}, {"frequency_cm-1": 146, "symmetry": "B2", "allowed_in": "Raman and infrared", "gruneisen_parameter": null, "slope_cm-1_per_GPa": null, "kinetic_energy_and_motion": "Bi 74%, O 22%"}, {"frequency_cm-1": 146, "symmetry": "B1", "allowed_in": "Raman and infrared", "gruneisen_parameter": null, "slope_cm-1_per_GPa": null, "kinetic_energy_and_motion": "In 56%, O 25%, Bi 19%"}, {"frequency_cm-1": 148, "symmetry": "A", "allowed_in": "Raman", "gruneisen_parameter": null, "slope_cm-1_per_GPa": null, "kinetic_energy_and_motion": "O 42%, In 35%, Bi 23%"}, {"frequency_cm-1": 163, "symmetry": "B2", "allowed_in": "Raman and infrared", "gruneisen_parameter": null, "slope_cm-1_per_GPa": null, "kinetic_energy_and_motion": "In 67%, Bi 22%"}, {"frequency_cm-1": 166, "symmetry": "A", "allowed_in": "Raman", "gruneisen_parameter": null, "slope_cm-1_per_GPa": null, "kinetic_energy_and_motion": "Bi 85%"}, {"frequency_cm-1": 172, "symmetry": "B3", "allowed_in": "Raman and infrared", "gruneisen_parameter": null, "slope_cm-1_per_GPa": null, "kinetic_energy_and_motion": "In 39%, O 36%, Bi 25%"}, {"frequency_cm-1": 176, "symmetry": "A", "allowed_in": "Raman", "gruneisen_parameter": null, "slope_cm-1_per_GPa": null, "kinetic_energy_and_motion": "O 75%, In 15%"}, {"frequency_cm-1": 187, "symmetry": "B2", "allowed_in": "Raman and infrared", "gruneisen_parameter": null, "slope_cm-1_per_GPa": null, "kinetic_energy_and_motion": "Bi 48%, O 31%, In 21%"}, {"frequency_cm-1": 189, "symmetry": "B1", "allowed_in": "Raman and infrared", "gruneisen_parameter": null, "slope_cm-1_per_GPa": null, "kinetic_energy_and_motion": "O 84%; stretches Bi–O"}, {"frequency_cm-1": 209, "symmetry": "B2", "allowed_in": "Raman and infrared", "gruneisen_parameter": null, "slope_cm-1_per_GPa": null, "kinetic_energy_and_motion": "Bi 41%, In 30%, O 28%"}, {"frequency_cm-1": 212, "symmetry": "B1", "allowed_in": "Raman and infrared", "gruneisen_parameter": null, "slope_cm-1_per_GPa": null, "kinetic_energy_and_motion": "O 65%, In 32%"}, {"frequency_cm-1": 220, "symmetry": "B3", "allowed_in": "Raman and infrared", "gruneisen_parameter": null, "slope_cm-1_per_GPa": null, "kinetic_energy_and_motion": "O 67%, Bi 18%"}, {"frequency_cm-1": 228, "symmetry": "B3", "allowed_in": "Raman and infrared", "gruneisen_parameter": null, "slope_cm-1_per_GPa": null, "kinetic_energy_and_motion": "O 79%, Bi 20%"}, {"frequency_cm-1": 231, "symmetry": "A", "allowed_in": "Raman", "gruneisen_parameter": null, "slope_cm-1_per_GPa": null, "kinetic_energy_and_motion": "O 73%, In 23%"}, {"frequency_cm-1": 247, "symmetry": "B2", "allowed_in": "Raman and infrared", "gruneisen_parameter": null, "slope_cm-1_per_GPa": null, "kinetic_energy_and_motion": "O 86%"}, {"frequency_cm-1": 252, "symmetry": "B1", "allowed_in": "Raman and infrared", "gruneisen_parameter": null, "slope_cm-1_per_GPa": null, "kinetic_energy_and_motion": "O 96%; stretches Bi–O"}, {"frequency_cm-1": 262, "symmetry": "B2", "allowed_in": "Raman and infrared", "gruneisen_parameter": null, "slope_cm-1_per_GPa": null, "kinetic_energy_and_motion": "O 68%, In 24%"}, {"frequency_cm-1": 267, "symmetry": "B3", "allowed_in": "Raman and infrared", "gruneisen_parameter": null, "slope_cm-1_per_GPa": null, "kinetic_energy_and_motion": "O 88%; stretches Bi–O"}, {"frequency_cm-1": 282, "symmetry": "B3", "allowed_in": "Raman and infrared", "gruneisen_parameter": null, "slope_cm-1_per_GPa": null, "kinetic_energy_and_motion": "O 92%; stretches Bi–O"}, {"frequency_cm-1": 284, "symmetry": "B1", "allowed_in": "Raman and infrared", "gruneisen_parameter": null, "slope_cm-1_per_GPa": null, "kinetic_energy_and_motion": "O 98%; stretches Bi–O"}, {"frequency_cm-1": 298, "symmetry": "A", "allowed_in": "Raman", "gruneisen_parameter": null, "slope_cm-1_per_GPa": null, "kinetic_energy_and_motion": "O 98%; stretches Bi–O"}, {"frequency_cm-1": 306, "symmetry": "B2", "allowed_in": "Raman and infrared", "gruneisen_parameter": null, "slope_cm-1_per_GPa": null, "kinetic_energy_and_motion": "O 88%; stretches Bi–O"}, {"frequency_cm-1": 306, "symmetry": "A", "allowed_in": "Raman", "gruneisen_parameter": null, "slope_cm-1_per_GPa": null, "kinetic_energy_and_motion": "O 96%; stretches Bi–O"}, {"frequency_cm-1": 317, "symmetry": "B1", "allowed_in": "Raman and infrared", "gruneisen_parameter": null, "slope_cm-1_per_GPa": null, "kinetic_energy_and_motion": "O 98%; stretches Bi–O"}, {"frequency_cm-1": 319, "symmetry": "A", "allowed_in": "Raman", "gruneisen_parameter": null, "slope_cm-1_per_GPa": null, "kinetic_energy_and_motion": "O 97%; stretches Bi–O"}, {"frequency_cm-1": 322, "symmetry": "B2", "allowed_in": "Raman and infrared", "gruneisen_parameter": null, "slope_cm-1_per_GPa": null, "kinetic_energy_and_motion": "O 95%; stretches Bi–O"}, {"frequency_cm-1": 330, "symmetry": "B3", "allowed_in": "Raman and infrared", "gruneisen_parameter": null, "slope_cm-1_per_GPa": null, "kinetic_energy_and_motion": "O 99%; stretches Bi–O"}, {"frequency_cm-1": 346, "symmetry": "B1", "allowed_in": "Raman and infrared", "gruneisen_parameter": null, "slope_cm-1_per_GPa": null, "kinetic_energy_and_motion": "O 97%; stretches Bi–O"}, {"frequency_cm-1": 351, "symmetry": "B2", "allowed_in": "Raman and infrared", "gruneisen_parameter": null, "slope_cm-1_per_GPa": null, "kinetic_energy_and_motion": "O 92%; stretches Bi–O"}, {"frequency_cm-1": 352, "symmetry": "B3", "allowed_in": "Raman and infrared", "gruneisen_parameter": null, "slope_cm-1_per_GPa": null, "kinetic_energy_and_motion": "O 98%; stretches Bi–O"}, {"frequency_cm-1": 405, "symmetry": "A", "allowed_in": "Raman", "gruneisen_parameter": null, "slope_cm-1_per_GPa": null, "kinetic_energy_and_motion": "O 99%; stretches Bi–O"}, {"frequency_cm-1": 409, "symmetry": "B2", "allowed_in": "Raman and infrared", "gruneisen_parameter": null, "slope_cm-1_per_GPa": null, "kinetic_energy_and_motion": "O 98%; stretches Bi–O"}, {"frequency_cm-1": 425, "symmetry": "B3", "allowed_in": "Raman and infrared", "gruneisen_parameter": null, "slope_cm-1_per_GPa": null, "kinetic_energy_and_motion": "O 97%; stretches Bi–O"}, {"frequency_cm-1": 437, "symmetry": "B1", "allowed_in": "Raman and infrared", "gruneisen_parameter": null, "slope_cm-1_per_GPa": null, "kinetic_energy_and_motion": "O 96%; stretches In–O"}, {"frequency_cm-1": 441, "symmetry": "B1", "allowed_in": "Raman and infrared", "gruneisen_parameter": null, "slope_cm-1_per_GPa": null, "kinetic_energy_and_motion": "O 99%; stretches Bi–O"}, {"frequency_cm-1": 443, "symmetry": "B3", "allowed_in": "Raman and infrared", "gruneisen_parameter": null, "slope_cm-1_per_GPa": null, "kinetic_energy_and_motion": "O 98%; stretches In–O"}, {"frequency_cm-1": 471, "symmetry": "A", "allowed_in": "Raman", "gruneisen_parameter": null, "slope_cm-1_per_GPa": null, "kinetic_energy_and_motion": "O 98%; stretches Bi–O"}, {"frequency_cm-1": 481, "symmetry": "B2", "allowed_in": "Raman and infrared", "gruneisen_parameter": null, "slope_cm-1_per_GPa": null, "kinetic_energy_and_motion": "O 99%; stretches Bi–O and In–O"}, {"frequency_cm-1": 491, "symmetry": "B3", "allowed_in": "Raman and infrared", "gruneisen_parameter": null, "slope_cm-1_per_GPa": null, "kinetic_energy_and_motion": "O 99%; stretches Bi–O"}, {"frequency_cm-1": 500, "symmetry": "B2", "allowed_in": "Raman and infrared", "gruneisen_parameter": null, "slope_cm-1_per_GPa": null, "kinetic_energy_and_motion": "O 97%; stretches In–O and Bi–O"}, {"frequency_cm-1": 510, "symmetry": "A", "allowed_in": "Raman", "gruneisen_parameter": null, "slope_cm-1_per_GPa": null, "kinetic_energy_and_motion": "O 98%; stretches In–O and Bi–O"}, {"frequency_cm-1": 510, "symmetry": "B1", "allowed_in": "Raman and infrared", "gruneisen_parameter": null, "slope_cm-1_per_GPa": null, "kinetic_energy_and_motion": "O 99%; stretches Bi–O"}, {"frequency_cm-1": 539, "symmetry": "B3", "allowed_in": "Raman and infrared", "gruneisen_parameter": null, "slope_cm-1_per_GPa": null, "kinetic_energy_and_motion": "O 99%; stretches In–O and Bi–O"}, {"frequency_cm-1": 560, "symmetry": "B1", "allowed_in": "Raman and infrared", "gruneisen_parameter": null, "slope_cm-1_per_GPa": null, "kinetic_energy_and_motion": "O 95%; stretches In–O"}, {"frequency_cm-1": 599, "symmetry": "A", "allowed_in": "Raman", "gruneisen_parameter": null, "slope_cm-1_per_GPa": null, "kinetic_energy_and_motion": "O 99%; stretches Bi–O and In–O"}, {"frequency_cm-1": 632, "symmetry": "B3", "allowed_in": "Raman and infrared", "gruneisen_parameter": null, "slope_cm-1_per_GPa": null, "kinetic_energy_and_motion": "O 99%; stretches In–O and Bi–O"}], "bulk_modulus_GPa": 117, "percent_change_of_axes_for_1_percent_of_volume": {"a": 0.26, "b": 0.39, "c": 0.35}}, "structure": {"cell": {"a": 7.806, "b": 10.663, "c": 7.648}, "sites": [["Bi", "4a", 0.0421, 0, 0], ["Bi", "8c", 0.231, 0.2653, 0.765], ["In", "4a", 0.5083, 0, 0], ["O", "4b", 0, 0.1488, 0.25], ["O", "4b", 0, 0.5913, 0.25], ["O", "4b", 0, 0.8502, 0.25], ["O", "8c", 0.1988, 0.357, 0.04], ["O", "8c", 0.2182, 0.3849, 0.4471]], "relaxed_in": "r²SCAN", "starting_structure": "a calculated one from the Alexandria database"}, "ground_state": {"method": "r²SCAN", "program": "dft", "energy_above_hull_meV_per_atom": 87, "magnetic_order": "none"}, "notes_on_the_results": {"notes": ["An imaginary frequency means that in r²SCAN the crystal would distort along that vibration. Moving the atoms along the vibration at 481i cm⁻¹ would lower the space group to C2.", "No shift counts as a value, since the structure is unstable as calculated.", "Its harmonic spectrum, by frozen waves, has a mode of 469i cm⁻¹ at Γ, so the crystal may distort at 0 K, and all of this is for the undistorted structure.", "The remaining notes are on the crystal's structure and ground state.", "The crystal lies 87 meV per atom above another structure of this formula, one from our own calculations in space group Ima2."]}, "run_times": {"this_property": ["r²SCAN relaxation in a fixed cell, 6 runs (22 atoms, 128 k-points): from 19 s (1 step) to 72 s (7 steps) on 16 vCPUs (AMD EPYC), summing to 4.5 min.", "r²SCAN DFPT Γ-point phonons with their ground state, 3 runs (22 atoms, 128 k-points): 3.1 to 3.5 min each on 16 vCPUs (Intel Xeon), summing to 9.7 min.", "Together these used 3.8 vCPU-hours."]}}